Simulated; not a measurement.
{"formula": "C14H24CuN2O10S4", "space_group": "P-1", "property": "band gap", "method": {"name": "HSE06, without phonons or spin–orbit coupling", "program": "dft", "known_error": "In our tests on nine magnetic oxides of copper, HSE06's gap was always wider than the measured one, by 1.4 eV on average."}, "notes": ["The least direct gap is taken within one spin.", "Excitations within a partly filled d shell can absorb light far below this gap.", "Coordinates of k are in the reciprocal axes of the conventional cell.", "The remaining notes are on the crystal's structure and ground state.", "r²SCAN binds monovalent Cu in oxides too weakly against divalent Cu and the metal, by about 0.1 eV for each Cu atom in our test against measurement. So it makes Cu₂O unstable against CuO and Cu, though the real one is stable.", "r²SCAN+rVV10 can choose the wrong magnetic order, or give one to a crystal that really has none."], "caution": "The crystal's structure or ground state is in some doubt; see the notes after the results.", "structure": {"cell": {"a": 7.305, "b": 7.693, "c": 10.25, "alpha": 70.98, "beta": 83.41, "gamma": 77.27}, "sites": [["N", "2i", 0.0942, 0.1808, 0.0647], ["H", "2i", 0.0586, 0.5072, 0.7635], ["H", "2i", 0.0636, 0.8807, 0.3603], ["H", "2i", 0.0865, 0.2247, 0.5013], ["H", "2i", 0.1689, 0.7197, 0.8599], ["H", "2i", 0.1477, -0.0242, 0.5918], ["H", "2i", 0.2697, 0.6274, 0.5124], ["H", "2i", 0.365, 0.0969, -0.003], ["H", "2i", 0.3518, 0.6031, 0.6513], ["H", "2i", 0.4464, 0.2252, 0.5467], ["H", "2i", 0.4643, -0.0206, 0.6406], ["H", "2i", 0.5001, 0.3043, 0.0857], ["H", "2i", 0.53, 0.1358, 0.7171], ["Cu", "1a", 0, 0, 0], ["C", "2i", 0.0225, 0.7094, 0.8702], ["C", "2i", 0.04, 0.4092, 0.183], ["C", "2i", 0.0815, 0.1141, 0.6], ["C", "2i", 0.23, 0.4159, 0.1672], ["C", "2i", 0.2772, 0.1875, 0.0504], ["C", "2i", 0.3514, 0.3035, 0.1], ["C", "2i", 0.4356, 0.1214, 0.6479], ["O", "2i", 0.2054, 0.006, 0.8543], ["O", "2i", 0.213, 0.7586, 0.1601], ["O", "2i", 0.2562, 0.5109, 0.3814], ["O", "2i", 0.2715, 0.6919, 0.5794], ["O", "2i", 0.514, 0.5434, 0.2053], ["S", "2i", 0.2026, 0.1695, 0.7181], ["S", "2i", 0.3111, 0.5702, 0.2343]], "relaxed_in": "r²SCAN+rVV10", "starting_structure": "a measured one from the Crystallography Open Database"}, "values": {"band_gap_eV": 3.95, "gap_type": "between opposite spins", "valence_top_at": "zone-boundary point k = (0, 0, 0.5)", "conduction_bottom_at": "zone-boundary point k = (0, 0.5, 0.5)", "least_direct_gap_eV": 4.3, "least_direct_gap_at": "zone-boundary point k = (0.5, 0.5, 0.5)", "sizes_of_the_largest_moments_within_atomic_spheres_μB": {"Cu": 0.75}}, "ground_state": {"method": "r²SCAN+rVV10", "program": "dft", "energy_above_hull_meV_per_atom": 219, "band_gap_eV": 1.79, "magnetic_order": "ferromagnetic", "kind_of_order_is_decided_in_this_method": false}, "notes_on_the_results": {"notes": ["The valence top is in the majority spin, and the conduction bottom in the other.", "The remaining notes are on the crystal's structure and ground state.", "Its volume ends 6% smaller than in the measured structure from which it began. The calculation leaves out thermal and zero-point expansion.", "The magnetic order is undecided, since the lowest states are too close to rank with confidence. The spins lie 7.3 Å or more apart and hardly couple, so they would be paramagnetic at all but the lowest temperatures.", "The gap depends on the order: in r²SCAN+rVV10 and on the same k-points, another state, with opposed spins and no net moment, has a gap that is 0.06 eV wider."]}, "run_times": {"this_property": ["HSE06 single point with band energies (55 atoms, 18 k-points, bands at 6 k-points, spin-polarised): 58 s on 32 vCPUs (AMD EPYC)."]}}